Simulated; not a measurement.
{"property": "core-level binding energies and their shifts (XPS)", "surface": "α-cristobalite SiO₂(101) with 4.9 single silanols per nm²", "species": "GaI3 (gallium triiodide), adsorbed whole. Its Ga is bonded to 1 O of the surface. It accepts 2 hydrogen bonds.", "structure_from": "r²SCAN+rVV10 in our DFT code relaxed it, after a search with a learned potential. It's the lowest structure found in which the adsorbate stays whole, and its reactions, which may lead lower, weren't searched for. In that functional it lies at -1.16 eV from the clean slab and the free adsorbate.", "series": ["Core levels after adsorption of compounds of Ga on α-cristobalite SiO₂(101) with 4.9 single silanols per nm², changing the ligands", "Core levels after adsorption of the compounds MI3 on α-cristobalite SiO₂(101) with 4.9 single silanols per nm², changing the central atom M", "Core levels after adsorption of GaI3 on the metals, nitrides and oxides that meet in selective deposition, changing the surface"], "slab": "The slab was cut from the bulk crystal, with two sheets of tetrahedra. Its lowest layers are held at the bulk's places, and their cut bonds are capped with H. Its top was annealed with the learned potential PET-MAD-S 1.6, and r²SCAN+rVV10 then chose among several forms. Here its cell has 64 O, 32 Si, 16 H, Ga and 3 I in all, on 1.63 nm², which makes 0.61 of the added species per nm².", "definition": "A binding energy is the energy that takes one electron out of that atom's core shell, with the other electrons relaxed and the nuclei held, as in the main line of an X-ray photoelectron spectrum (XPS). It counts from the clean face's vacuum level, with the substrate's own lines held where they are on the clean face, as spectra are aligned in practice. A measured spectrum counts from the sample's Fermi level, and so lies several eV lower, so it's the distances between the lines here, the substrate's included, that compare with one. A shift is this line less the other, so that a positive one is a higher binding energy. Its initial-state part is the change in the depth of the shell's Kohn–Sham level without a hole, and its final-state part is the rest, which is negative where the hole is better screened. Satellites, multiplets and vibrations are left out.", "method": "Plane-wave PAW DFT in VASP 6.6.1, in r²SCAN, HSE06 and PBEsol, all on that one structure, with a cutoff of 450 eV, real-space projectors, Gaussian smearing of 0.05 eV, the Γ point, and the Coulomb kernel cut off across the vacuum. The PAW files are O, Si_GW, H, Ga_d and I. Each energy is the difference of two self-consistent total energies, with and without the hole (ΔSCF). The hole is spherical and has no spin, and the rest of the core is frozen. The runs have no spin. The electron leaves the slab. Our own classical correction turns the thin slab, with a hole in every cell, into a thick solid with one hole. It treats the hole as a charge in a layered dielectric (after Komsa and Pasquarello, Phys. Rev. Lett. 110, 095505, 2013), whose permittivity is the slab's own answer to a field in r²SCAN. With a hole the bands' fillings are held, with few or no empty bands, so VASP's warnings of too few bands and of their order are expected. The energy is minimised until a step gains under 3 meV, or for at most 16 steps (twice, if those still gain over 30), in PBEsol from the ground state's orbitals, and then in each other functional from the last one's. That aims at the state which grows out of the ground state, though where the hole pulls an empty level down, electrons can drift into it. Charges are Bader's, from critic2, and count the hole's own. They're only a rough guide to a shift, since a hole makes its atom's basin swell, and the border between two atoms of one element moves easily. So a species' gain of Bader electrons overstates what the hole draws from the slab, most of all where its atom is bonded to the surface. A bond here is a distance within about 0.4 Å of the sum of two covalent radii.", "scale": "The calculation gives only differences, so each functional is made to match one measured line of each element, which no shift depends on: Ga 2p3/2 at 1116.4 eV from the Fermi level in gallium (as given by the X-Ray Data Booklet), with HSE06 made to match r²SCAN on GaMe3 gas instead; I 3d5/2 at 627.56 eV in HI gas (as given by Beach, 1985); O 1s at 539.9 eV in H2O gas (as given by Ozaki et al., 2016); Si 2p3/2 at 107.1 eV in SiH4 gas (our estimate from the 107.3 eV that Ozaki et al., 2016 give for Si 2p, which we take for the doublet's centre). ", "known_errors": "Our lab check was on OH, water and small molecules on oxides, half of them on TiO₂. r²SCAN missed 14 measured shifts between two lines of one element in one sample by 0.30 eV on average, or 11% of their mean size (HSE06 by 0.31 eV and PBEsol by 0.29 eV), and by 1.1 at most, and had the right sign in 14 of the 14 of 0.2 eV or more. It missed 4 distances between lines of unlike elements by 0.34 eV on average, or 0.16% (HSE06 by 0.26 eV and PBEsol by 0.53 eV), and by 0.5 at most. That met our own marks. It had no case like this one, with such a species on this sort of substrate, so these values' errors may be larger. The scale of Ga is set in a metallic crystal, and carries over to other materials less well. On such scales r²SCAN's binding energies of gases were off from measurements by -0.1 to +0.1 eV for Sn, -1.2 to -0.3 eV for Ti, -1.1 to -0.3 eV for Cr, +0.3 to +0.4 eV for Fe and +0.2 to +0.9 eV for Co (at most 0.3%), and no other element was tested. A distance between such a line and another element's has that error too, and shifts between like compounds should be surer. On the molecules by which we chose the PAW files, r²SCAN's shifts differed on average from those of all-electron PySCF, whose whole core relaxes, by 0.04 eV for Ga (2%; 4 molecules; 0.29 eV in the final-state part alone), 0.05 eV for I (1%; 3 molecules; 0.32 eV in the final-state part alone), 0.03 eV for O (2%; 8 molecules; 0.05 eV in the final-state part alone) and 0.18 eV for Si (7%; 6 molecules; 0.11 eV in the final-state part alone). In tests on a few insulators and semiconductors, a line moved by 0.03 eV on average and 0.16 at most with the holes twice as far apart, at the same coverage (21 holes, in PBEsol); by 0.03 eV on average and 0.10 at most with a thicker slab (9 holes, in PBEsol); by 0.01 eV on average and 0.08 at most with a finer k-mesh (15 holes, in PBEsol); by 0.03 eV on average and 0.13 at most with a cutoff of 600 eV and exact projectors (9 holes, in r²SCAN). Between our thin slabs of one compound, the distance of the substrate's own lines from each other varies by up to about 0.4 eV (0.7 in SrTiO₃). No shift of a surface species from a free molecule was checked against measurements, and such a one also has the error of the face's vacuum level. The lines are for this coverage, and include the field of the species in the other cells. In three PBEsol tests outside metals, a quarter of the coverage moved a line by 0.14 to 0.37 eV, or 14 to 27% of the species' change to the vacuum level. A line also depends on its structure: bonds 0.02 Å shorter moved one molecule's Hf 4f by 0.22 eV.", "substrate": {"about": "Its own lines are of a hole on one atom near the clean slab's middle, which is only 4 Å under its outermost atoms, moved by their initial-state shifts to the mean of that element's atoms there.", "binding_energy_eV": {"Si 2p3/2": {"r²SCAN": 108.64, "HSE06": 108.69, "PBEsol": 108.4}, "O 1s": {"r²SCAN": 537.97, "HSE06": 537.95, "PBEsol": 537.94}}, "electronic_permittivity_in_the_slab's_middle_in_r²SCAN": 2.2, "change_of_the_vacuum_level_from_the_clean_face's_in_r²SCAN_eV": 0.3}, "lines": [{"line": "Ga 2p3/2", "atom": "Ga1", "which_is": "Ga in GaI3, bonded to 3 I, and to O of the surface", "atoms_like_it_with_itself": 1, "bond_lengths_ang": {"I": [2.48, 2.51, 2.55], "surface O": [2.02]}, "height_over_the_clean_face's_outermost_heavy_atom_ang": 1.9, "binding_energy_eV": {"r²SCAN": 1124.18, "HSE06": 1124.27, "PBEsol": 1123.96}, "shifts": [{"from": "free GaI3's Ga bonded to 3 I", "eV": {"r²SCAN": -0.98, "HSE06": -1.01, "PBEsol": -1.0}, "initial-state_part_in_r²SCAN_eV": -0.56, "final-state_part_in_r²SCAN_eV": -0.42}], "in_r²SCAN": {"bader_charge_without_and_with_the_hole_e": [1.19, 1.26], "species'_gain_of_bader_electrons_with_the_hole": 0.11, "correction_for_the_hole's_images_already_included_eV": 2.26}}, {"line": "I 3d5/2", "atom": "I2", "which_is": "I in GaI3, bonded to Ga", "atoms_like_it_with_itself": 3, "bond_lengths_ang": {"Ga": [2.51]}, "hydrogen_bonds": ["accepted from O, 2.77 Å from the H"], "height_over_the_clean_face's_outermost_heavy_atom_ang": 1.9, "binding_energy_eV": {"r²SCAN": 625.59, "HSE06": 625.6, "PBEsol": 625.6}, "shifts": [{"from": "free GaI3's I bonded to Ga", "eV": {"r²SCAN": -0.9, "HSE06": -0.91, "PBEsol": -0.9}, "initial-state_part_in_r²SCAN_eV": -0.35, "final-state_part_in_r²SCAN_eV": -0.55}], "in_r²SCAN": {"bader_charge_without_and_with_the_hole_e": [-0.4, 0.21], "species'_gain_of_bader_electrons_with_the_hole": 0.09, "range_of_the_like_atoms'_initial-state_shifts_from_this_one_eV": [-0.28, 0.1], "correction_for_the_hole's_images_already_included_eV": 2.25}}, {"line": "O 1s", "atom": "O3", "which_is": "surface O bonded to H and Si, and to Ga of the species", "atoms_like_it_with_itself": 1, "bond_lengths_ang": {"H": [0.98], "Si": [1.68], "species Ga": [2.02]}, "hydrogen_bonds": ["donated to O, 1.95 Å from the H"], "height_over_the_clean_face's_outermost_heavy_atom_ang": -0.1, "binding_energy_eV": {"r²SCAN": 539.28, "HSE06": 539.28, "PBEsol": 539.17}, "shifts": [{"from": "the substrate's own line", "eV": {"r²SCAN": 1.3, "HSE06": 1.33, "PBEsol": 1.23}, "initial-state_part_in_r²SCAN_eV": 1.51, "final-state_part_in_r²SCAN_eV": -0.21}], "in_r²SCAN": {"bader_charge_without_and_with_the_hole_e": [-1.48, -0.95], "correction_for_the_hole's_images_already_included_eV": 2.12}}], "agreement_of_the_functionals": {"shifts_whose_sign_they_agree_on": 3, "shifts_whose_sign_they_disagree_on": 0, "their_mean_span": "0.05 eV, or 4% of the shifts' mean size"}, "clean_face's_top_atoms'_binding_energies_in_r²SCAN_eV": ["O bonded to H and Si, 0.3 Å deep: 538.52", "O bonded to 2 Si, 1.3 Å deep: 538.13", "O bonded to 2 Si, 1.9 Å deep: 538.04", "O bonded to 2 Si, 2.9 Å deep: 537.98"], "structure": {"about": "In Å, with z along the outward normal. The atoms with lines are numbered, and the rest of the species and the slab's nearest atoms follow.", "cell_ang": [[12.857, 0.0, 0.0], [-2.052, 12.692, 0.0], [0.0, 0.0, 21.0]], "atoms": ["Ga1 0.00 0.00 0.00", "I2 -0.85 2.36 -0.02", "O3 0.10 -0.39 -1.97", "I 2.32 -0.41 0.77", "I -1.69 -1.81 0.59", "H 0.13 -1.36 -2.12", "Si 0.26 0.52 -3.38", "O 0.45 -0.61 -4.50", "O -1.09 1.34 -3.65", "O 1.50 1.52 -3.23", "H -3.24 -0.90 -1.45", "H -3.27 2.58 -1.35", "O 0.15 -3.29 -2.35", "H -0.21 -3.62 -1.52", "O 2.60 -1.81 -3.63", "Si 1.49 -1.82 -4.79"]}, "run_times": ["the ground state of a slab in VASP, in PBEsol and then r²SCAN and then HSE06, with its answer to a field (116 atoms): 1,085 s on 16 vCPUs (AMD EPYC).", "a core hole of a slab in VASP, in PBEsol and then r²SCAN and then HSE06, 3 runs (116 atoms): 531 to 781 s each on 16 vCPUs (AMD EPYC, Intel Xeon)."]}